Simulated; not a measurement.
{"formula": "La5O4(SeO3)2Cl3", "space_group": "C2/m", "property": "spin–orbit splittings at the band edges", "method": {"name": "r²SCAN with spin–orbit coupling", "program": "dft", "known_error": "In our tests on 11 semiconductors with no atom heavier than tellurium, r²SCAN's split-off energies were typically 5% under the measured ones (in Carrier and Wei, arXiv:cond-mat/0403409), while its gaps are usually too narrow, and its spin splittings have had only one test against measurement (Sakano et al., arXiv:1205.3005)."}, "notes": ["The bands, and so the gap, were made self-consistent with spin–orbit coupling, with no atom moved.", "The crystal has an inversion, which with time reversal keeps every level twofold, so no band's spins are split.", "Coordinates of k are in the reciprocal axes of the conventional cell.", "The remaining notes are on the crystal's structure and ground state.", "The gap in r²SCAN is typically 20 to 30% too narrow, by our tests."], "structure": {"cell": {"a": 13.021, "b": 5.659, "c": 10.067, "beta": 92.34}, "sites": [["La", "2a", 0, 0, 0], ["La", "4i", 0.2927, 0, 0.1105], ["La", "4i", 0.388, 0, 0.7535], ["Se", "4i", 0.0807, 0, 0.6876], ["Cl", "2d", 0, 0.5, 0.5], ["Cl", "4i", 0.1735, 0, 0.3621], ["O", "4i", 0.206, 0, 0.7339], ["O", "8j", 0.0442, 0.2317, 0.7881], ["O", "8j", 0.1473, 0.2548, 0.0612]], "relaxed_in": "r²SCAN", "starting_structure": "a calculated one from the Open Quantum Materials Database"}, "values": {"r²SCAN_gap_without_the_coupling_eV": 4.23, "r²SCAN_gap_with_the_coupling_eV": 4.22, "valence_top_at": "zone-boundary point k = (1, 0, −0.5)", "conduction_bottom_at": "Γ", "valence_spin_splitting_meV": 0, "valence_spin_splitting_coefficient_α_eV_Å": 0, "conduction_spin_splitting_meV": 0, "conduction_spin_splitting_coefficient_α_eV_Å": 0}, "ground_state": {"method": "r²SCAN", "program": "dft", "energy_above_hull_meV_per_atom": 13, "magnetic_order": "none"}, "notes_on_the_results": {"notes": ["Without the coupling, neither edge is a threefold level that lies clear of the other bands, so no split-off energy is given."]}, "run_times": {"this_property": ["r²SCAN+SOC single point with band energies (20 atoms, 30 k-points, with a search for the band edges over many further k-points): 37 s on 16 vCPUs (Intel Xeon)."]}}